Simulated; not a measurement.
{"formula": "Ba2Pb2Cu2TaO8Cl", "space_group": "P4/mmm", "property": "refractive index and optical absorption", "method": {"name": "r²SCAN by independent particles, moved to HSE06's gap, without excitons, local fields, phonons or spin–orbit coupling", "program": "dft", "known_error": "We have no test on magnets, and in our tests on 54 other crystals with direct gaps over 1.2 eV, it missed the refractive index measured below the gap by 3% on average."}, "notes": ["Spin–orbit coupling, which is left out, may change the gap and this spectrum.", "The onsets share the error of HSE06's gap. In our tests on nine magnetic oxides of copper, HSE06's gap was always wider than the measured one, by 1.4 eV on average.", "The remaining notes are on the crystal's structure and ground state.", "r²SCAN binds monovalent Cu in oxides too weakly against divalent Cu and the metal, by about 0.1 eV for each Cu atom in our test against measurement. So it makes Cu₂O unstable against CuO and Cu, though the real one is stable.", "r²SCAN can choose the wrong magnetic order, or give one to a crystal that really has none."], "caution": "Some of these results are doubtful; see the notes after them.", "values": {"refractive_index_at_long_wavelengths": 2.25, "electronic_permittivity": 5.07, "refractive_index_at_589_nm": 2.41, "refractive_index_at_589_nm_by_polarisation": {"across c": 2.51, "along c": 2.17}, "birefringence_at_long_wavelengths": 0.213, "birefringence_at_589_nm": 0.345, "abbe_number": null, "onset_of_direct_absorption_at_1_per_μm_eV": 2.6, "onset_above_band_gap_eV": 0.07, "onset_of_direct_absorption_at_10_per_μm_eV": 3.01, "direct_absorption_at_589_nm_per_μm": 0, "efficiency_of_an_ideal_solar_cell_0.5_μm_thick_by_direct_absorption_percent": 10.2}, "structure": {"cell": {"a": 3.96, "c": 15.687}, "sites": [["Ba", "2g", 0, 0, 0.1507], ["Pb", "2g", 0, 0, 0.3801], ["Cu", "2h", 0.5, 0.5, 0.2778], ["Ta", "1c", 0.5, 0.5, 0], ["O", "2f", 0, 0.5, 0], ["O", "2h", 0.5, 0.5, 0.1252], ["O", "4i", 0, 0.5, 0.2879], ["Cl", "1d", 0.5, 0.5, 0.5]], "relaxed_in": "r²SCAN", "starting_structure": "a calculated one from the Materials Project"}, "ground_state": {"method": "r²SCAN", "program": "dft", "energy_above_hull_meV_per_atom": 6, "magnetic_order": "antiferromagnetic"}, "notes_on_the_results": {"notes": ["Every transition is moved up by 1.68 eV, which makes the least direct gap 2.52 eV, as in HSE06. That is also its band gap.", "The transition across r²SCAN's least direct gap is weak: its Kane energy 2|p|²/m is 0.03 eV, as a mean over polarisations (0.01 across c and 0.08 along c). That is summed over the 3 transitions within about 0.03 eV of the lowest. The first transition at that point whose mean Kane energy is 1 eV or more lies 2.78 eV higher.", "Some polarisation reaches 1 per μm at 2.53 eV, and at 2.65 eV all of them do, a spread of 0.12 eV. By axis, it is first reached at 2.65 eV across c and 2.53 eV along c.", "Up to 10 eV, the mean ε₂, smoothed by 0.1 eV, has peaks of 5.2 at 3.1 eV and 7.3 at 7.1 eV.", "The mean index rises by 0.2220 from 656 to 486 nm, for an Abbe number of 6.3, which doesn't count, since the crystal absorbs at or near those wavelengths.", "Sunlight (AM1.5G) offers 5.9 mA/cm² above the band gap of 2.52 eV, of which a film 500 nm thick on a mirror, with no reflection at its front, absorbs 5.0. With only the radiative loss of a perfect absorber with that gap, a film's efficiency would be 10.2%. That is as uncertain as the absorption near the edge.", "The shift exceeds the gap that it corrects, so the strength of the absorption near the edge is uncertain. Where that absorption is strong, the index is uncertain too, even at long wavelengths. In a magnet one shift for all transitions is crude, and those within an ion's own shell, which colour many such crystals, are missing. With Pb, spin–orbit coupling could lower the edge by anything from almost nothing to about 1.2 eV, and no value from this spectrum is corrected for that. If p, d or f levels of Pb form a band edge, spin–orbit coupling mixes them, which can brighten a weak or forbidden transition, though not one that parity forbids, and can shrink the spread between polarisations.", "The remaining notes are on the crystal's structure and ground state.", "The crystal's relaxation began in space group Amm2 with 16 atoms in the primitive cell, and ended within 0.03 Å of the higher symmetry of space group P4/mmm.", "Without a U, the gap in r²SCAN of a compound with moments on an open d shell can be several times too narrow."]}, "run_times": {"this_property": ["HSE06 single point with band energies (32 atoms, 25 k-points, bands at 4 k-points, spin-polarised): 1.7 min on 32 vCPUs (Intel Xeon).", "r²SCAN single point with independent-particle optics (32 atoms, 100 k-points, 50-point k-mesh for the optics, 286 bands, k·p interpolation between the k-points, spin-polarised): 2.1 min on 16 vCPUs (Intel Xeon).", "r²SCAN single point with independent-particle optics (32 atoms, 100 k-points, 1 k-point for the optics, 72 empty bands, spin-polarised): 82 s on 16 vCPUs (Intel Xeon).", "Together these used 1.8 vCPU-hours."]}}